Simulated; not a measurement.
{"step": "HCO* → CO* + H*", "face": "CsCl-type RuSi(110)", "about": "Part of a network of reactions for the thermal atomic layer deposition of RuSi on itself. The slab was cut from the crystal at rev-vdW-DF2's lattice (a = 2.931 Å), and is 6.3 Å thick, with its lowest 50% of atoms held and Ru and Si outermost. In rev-vdW-DF2 it had the lowest surface energy of 8 endings of 5 low-index faces that aren't polar, each in its smallest cell, at chemical potentials midway between those of the film's equilibria with its two neighbouring solids. In rev-vdW-DF2's tests of this slab with Cl, CO and an adatom, a finer k-mesh than the energies' moved an energy of adsorption by up to 0.03 eV (1.5%), a wider cell (where the site was the same) by 0.02 eV (1.1%), and more held layers by 0.04 eV (2.2%), where the percentages are of those energies' mean size. The film is taken to be this form of the crystal, though it may grow in another, or be amorphous.", "method": "Plane-wave PAW DFT in our DFT code. rev-vdW-DF2 made the structures and vibrations, from starts that learned potentials proposed, and r²SCAN+rVV10, optB88-vdW and RPBE are single points on those structures. optB88-vdW is close kin to rev-vdW-DF2, so their agreement shows little, and RPBE has no dispersion, so it binds large fragments too weakly. A star marks what is adsorbed. Each fragment is alone in its cell on a clean face, where a film that grows is crowded and rough. Energies are electronic, with no zero-point energy unless they say so. The slab is Ru32Si32, with its lowest 32 atoms held, in a cell of 0.97 nm² by 22.5 Å, with a dipole correction. Its k-mesh is 2×2 shifted for structures and 3×3 for energies, which are extrapolated from a Gaussian smearing of 0.2 eV. Each energy had a search for lower electronic states. rev-vdW-DF2's also tested for a magnet, and the other methods have spin only where it found one. Wavenumbers are with the slab held still, so by the reduced mass the stretch of a bond to one of its atoms is too low, by up to about half where that atom is much the lighter. Reactants and products are each at their lowest found, and apart, from runs that aren't among those timed here. Atoms count as bonded within 1.22 times the sum of their covalent radii plus 0.1 Å, and hollows of different stacking aren't told apart.", "search": "The learned potential PET-MAD began 18 scans and 40 guesses with the bonds half made, and refined the lowest, which it also tried at 24 other places. Another learned potential climbed from 32 copies of the lowest tops. DFT tried 3 of the lowest paths, and a lower one may exist. Moves between sites and conformers are taken to be faster than the step. One calculator jumped between all these structures, which is the likely cause of any warning on its trajectory's energy.", "known_errors": ["Against 15 barriers of small molecules on Ru, Rh, Ir and NiAl, derived from measurements (three are those of functionals that match molecular beams, one of them RPBE), the mean absolute error was 0.41 eV (46% of the mean size) in rev-vdW-DF2, 0.50 (55%) in r²SCAN+rVV10, 0.35 (39%) in optB88-vdW and 0.16 (18%) in RPBE. On average rev-vdW-DF2 put the 7 from the gas 0.56 eV (77%) too low, the 5 splittings on the surface 0.29 eV (31%) too low and the 3 recombinations 0.28 eV (22%) too high. In rev-vdW-DF2, 29 differences between them of over 0.2 eV (0.87 on average) were 58% off, and 86% had the right sign. So rev-vdW-DF2 missed our pass mark (0.2 eV and 25%, with differences under 50% off and 85% right in sign). RPBE met it. Trends between faces are barely tested. No measured case had a halogen, a precursor or a large ligand, or was on Mo or a silicide.", "A random 162 steps were searched again on PET-MAD alone, about three times as hard and from another seed. In rev-vdW-DF2 its top was over 0.1 eV lower (about 14% of a typical barrier) in 24, and that much higher in 11. Only 10 of the lower ones were converged saddles that lead to the products, and those were at most 0.5 eV lower.", "As a test of the program alone, VASP made r²SCAN+rVV10 single points on the same structures for 1099 steps of smaller fragments without spin. Its barriers differed from our DFT code's by a mean 0.004 eV (0.6% of their mean size), and by at most 0.03."], "outcome": "The top is a saddle that was converged on DFT's forces, with a negative curvature along its mode. DFT relaxations from its two sides gave the structures before and after it. Those could stop at 0.05 eV/Å, so either may be a shelf and no true minimum. The saddle's mode hardly changes the reacting C–H distance, so it's mainly another motion, such as a turn, a slide or an approach to the slab.", "top_above_the_reactants_eV": {"rev-vdW-DF2": 0.4, "r²SCAN+rVV10": 0.42, "optB88-vdW": 0.4, "RPBE": 0.24, "range": "0.18 eV, 49% of their mean size (0.02 eV without RPBE)"}, "reaction_energy_eV": {"rev-vdW-DF2": -0.94, "r²SCAN+rVV10": -1.02, "optB88-vdW": -0.93, "RPBE": -1.08, "range": "0.15 eV, 15% of their mean size (0.09 eV without RPBE)", "signs": "agree"}, "rates": {"about": "By transition-state theory, at kT/h over the highest in free energy of the top and the two sides, with no tunnelling, diffusion or count of equivalent paths. Where two fragments meet, a constant is per site, and is to be multiplied by both coverages. The adsorbate's atoms vibrate harmonically on a rigid slab, with imaginary modes and those under 50 cm⁻¹ raised to that, which understates the entropy of what is loosely bound.", "°C": [200, 300, 400], "forward": {"rev-vdW-DF2_zero_point_change_to_the_top_eV": -0.07, "rev-vdW-DF2_prefactor_over_the_top_at_300_°C_per_s": "4.2e+13", "log10_rate_constant_per_s": {"rev-vdW-DF2": [10.0, 10.7, 11.2], "r²SCAN+rVV10": [9.8, 10.5, 11.0], "optB88-vdW": [10.1, 10.7, 11.2], "RPBE": [11.7, 12.1, 12.4], "range": [1.9, 1.6, 1.4], "range_without_RPBE": [0.3, 0.2, 0.2]}}, "backward": {"rev-vdW-DF2_zero_point_change_to_the_top_eV": 0.04, "rev-vdW-DF2_prefactor_over_the_top_at_300_°C_per_s": "4.5e+12", "log10_rate_constant_per_s": {"rev-vdW-DF2": [-2.0, 0.5, 2.3], "r²SCAN+rVV10": [-3.2, -0.4, 1.5], "optB88-vdW": [-1.9, 0.7, 2.4], "RPBE": [-1.9, 0.6, 2.4], "range": [1.3, 1.1, 0.9], "range_without_RPBE": [1.3, 1.1, 0.9]}}}, "in_rev-vdW-DF2": {"apart": {"HCO*": "C to 1 Ru; O to 1 Ru", "CO*": "C to 1 Ru", "H*": "H to 1 Ru"}, "along_the_path": {"before": {"eV_against_the_top_on_the_structures_mesh": -0.09, "parting_C1–H2_Å": 1.12, "bonded": "C to 1 Ru"}, "top": {"eV_against_the_top_on_the_structures_mesh": 0.0, "parting_C1–H2_Å": 1.15, "bonded": "C to 1 Ru"}, "after": {"eV_against_the_top_on_the_structures_mesh": -0.73, "parting_C1–H2_Å": 2.15, "bonded": "C to 1 Ru; H to 1 Ru"}}, "at_the_top": {"bonds_to_the_slab_Å": {"C1–Ru(s)": [1.97]}, "own_bonds_Å": {"C1–H2": 1.15, "C1–O3": 1.19}, "bader_charge_e": -0.19, "bader_charges_e": {"C1": 0.8, "H2": 0.07, "O3": -1.06}, "work_function_eV": {"clean": 5.14, "with_it": 5.31}, "d_band_centre_of_the_bonded_atoms_when_clean_eV": -1.33, "largest_move_of_a_slab_atom_Å": 0.26, "wavenumbers_cm-1": "301i 41 89 265 342 637 1003 1753 2425", "structure_Å": "C1 0.00 0.00 2.02; H2 0.89 -0.70 2.21; O3 -0.62 0.50 2.91; Ru(s) 0.33 -0.27 0.10"}}, "run_times": ["a search for a fragment's poses with the learned potential PET-MAD (67 atoms): 181 s on 16 vCPUs (AMD EPYC).", "a search for a step's saddles with the learned potential PET-MAD (67 atoms): 941 s on 16 vCPUs (AMD EPYC).", "rev-vdW-DF2 search for a saddle and its ends in our DFT code, with the learned potential PET-MAD choosing the steps, 2 runs (67 atoms): 301 to 596 s each on 16 vCPUs (AMD EPYC).", "rev-vdW-DF2 relaxation of a slab in our DFT code (64 atoms): 22 s on 16 vCPUs (AMD EPYC).", "rev-vdW-DF2 single point on a slab in our DFT code, with a search for lower electronic states, 3 runs (64 to 67 atoms): 13 to 185 s each on 16 vCPUs (AMD EPYC).", "r²SCAN+rVV10 single point on a slab in our DFT code, with a search for lower electronic states, 2 runs (64 to 67 atoms): 57 to 102 s each on 16 vCPUs (AMD EPYC).", "optB88-vdW single point on a slab in our DFT code, with a search for lower electronic states, 2 runs (64 to 67 atoms): 25 to 45 s each on 16 vCPUs (AMD EPYC).", "RPBE single point on a slab in our DFT code, with a search for lower electronic states, 2 runs (64 to 67 atoms): 15 to 33 s each on 16 vCPUs (AMD EPYC).", "searches for saddles and their ends with a learned potential, and not DFT (67 atoms): 24 s on one shared H100.", "rev-vdW-DF2 force constants of an adsorbate by finite differences in our DFT code (67 atoms): 208 s on 16 vCPUs (AMD EPYC)."]}